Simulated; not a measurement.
{"material": "amorphous As₂₁In₁₇Ag₅Se₅₇", "nominal_atomic_percent": {"Ag": 5.0, "As": 21.0, "In": 17.0, "Se": 57.0}, "how_its_cells_were_made": "The learned potential PET-MAD-S 1.6 cooled 6 melts of about 100 atoms (starting temperature 1100 to 1300 K) at 8.4 to 10 K/ps, under 1 GPa and with its pressure corrected to DFT's, to 45% of their starting temperature, and then to 300 K in a few ps. VASP, in r²SCAN+rVV10 without spin, then relaxed each glass's atoms and volume at 0 K. The melts were cooled under a load, which was chosen to bring six trial glasses near their measured densities. So fast a quench leaves more disorder than a real glass has, and the composition may really crystallise or unmix.", "cell": "Number 4 of 6. One cell's values scatter about the glass's.", "atoms_in_the_cell": {"Ag": 5, "As": 22, "In": 17, "Se": 58}, "structure": {"method": "A learned potential's quench, last relaxed in r²SCAN+rVV10 by our DFT code.", "cubic_cell_side_angstrom": 14.075, "positions_angstrom": {"Ag": [[2.68, 12.76, 3.58], [0.76, 8.04, 13.34], [6.13, 10.95, 6.55], [11.43, 12.86, 9.31], [13.36, 8.93, 9.38]], "As": [[1.91, 8.41, 9.35], [7.53, 10.38, 12.85], [5.19, 9.9, 10.16], [3.74, 1.13, 12.99], [1.56, 9.05, 5.65], [6.9, 8.2, 6.01], [0.97, 12.89, 13.3], [5.25, 5.37, 4.42], [1.18, 12.68, 9.13], [10.89, 7.84, 1.31], [8.55, 0.55, 7.24], [5.68, 8.66, 13.16], [6.24, 3.34, 3.22], [6.04, 1.08, 14.06], [11.32, 5.61, 10.43], [3.56, 0.93, 7.25], [10.65, 4.87, 3.92], [0.94, 5.49, 2.19], [12.43, 3.04, 2.02], [13.41, 0.78, 2.2], [4.37, 2.32, 10.91], [12.53, 10.69, 11.76]], "In": [[9.74, 2.96, 0.85], [8.24, 8.47, 9.54], [6.54, 0.47, 4.19], [4.67, 8.66, 3.35], [6.43, 11.35, 2.32], [6.28, 0.58, 10.08], [0.43, 2.22, 11.46], [10.91, 13.65, 13.38], [11.83, 2.96, 6.99], [9.86, 1.97, 11.06], [8.6, 6.21, 12.65], [13.54, 10.57, 2.19], [12.37, 10.29, 5.74], [2.55, 3.46, 3.14], [0.44, 5.25, 8.54], [10.18, 13.21, 3.45], [2.67, 5.44, 12.18]], "Se": [[8.49, 10.64, 0.93], [13.35, 11.34, 8.3], [4.06, 0.57, 4.9], [9.33, 8.24, 7.01], [11.66, 3.3, 9.69], [2.61, 6.55, 8.06], [7.95, 12.31, 4.49], [7.21, 8.1, 3.67], [10.17, 4.82, 6.25], [4.65, 11.05, 4.42], [2.8, 8.06, 11.61], [6.54, 13.48, 12.4], [3.41, 4.27, 5.46], [12.27, 6.68, 8.45], [10.64, 7.28, 3.66], [13.65, 14.07, 10.43], [5.27, 13.76, 1.82], [9.25, 0.33, 1.23], [3.19, 12.98, 12.34], [13.52, 7.93, 5.74], [8.05, 4.5, 2.23], [5.01, 13.34, 8.25], [3.42, 10.09, 8.48], [12.2, 0.48, 4.26], [2.34, 7.7, 3.83], [8.34, 3.3, 12.7], [11.16, 10.72, 3.35], [5.81, 7.61, 9.82], [0.65, 11.1, 4.61], [6.58, 6.73, 0.12], [7.11, 10.91, 8.99], [0.3, 4.9, 11.25], [4.59, 3.56, 1.51], [2.51, 6.44, 0.59], [12.64, 8.34, 11.91], [8.93, 5.8, 10.0], [1.32, 1.17, 3.46], [11.99, 1.92, 13.04], [13.39, 8.01, 1.44], [8.18, 2.04, 5.42], [11.84, 11.32, 14.01], [13.82, 4.26, 0.51], [1.53, 13.69, 6.98], [1.6, 11.78, 1.31], [9.25, 8.94, 11.98], [2.46, 2.39, 9.61], [0.32, 3.13, 7.14], [1.82, 2.23, 13.76], [9.67, 13.43, 11.1], [6.45, 5.83, 6.47], [0.84, 10.83, 12.06], [7.98, 2.22, 8.98], [4.99, 4.41, 11.79], [4.6, 9.79, 0.92], [10.14, 10.46, 7.23], [13.04, 4.18, 4.03], [10.75, 5.75, 0.09], [10.94, 0.46, 7.21]]}}, "density": {"method": "The volume that VASP's r²SCAN+rVV10 gave after the learned potential's quench.", "known_error": "It was about 4% under the measured density in 32 chalcogenide glasses and films.", "g_per_cm3": 5.19}, "thermal_conductivity": {"method": "Calculated by the harmonic theory of Allen and Feldman, in r²SCAN+rVV10 without spin, by our plane-wave PAW DFT code. That relaxed the cell's atoms again at its volume, to 0.003 eV/Å, and found its force constants by perturbation theory, at 420 eV and Γ. They were interpolated to 4×4×4 wavevectors. The long-ranged forces of the Born charges are left out in this cell, where the filled and empty levels at that k-point, which may be a defect's, lie within 0.5 eV, and the levels there are smeared by 0.05 eV. A mode's diffusivity sums its couplings to the others by the heat flux, and we gave that sum's delta function a Gaussian's standard deviation of 0.38 meV, which is four spacings of the lower half of the modes. The modes have Bose–Einstein statistics, and the structure is frozen at every temperature. Anharmonicity, the long free paths of sound waves, any electrons' heat and a film's interfaces are left out.", "known_error": "It usually reads low, and it failed its check on changes. For about 35 chalcogenide glasses and films at room temperature, it gave a median of about 0.75 of the measured value, and 0.6 to 1.15 for eight in ten. Most bulk selenides read about 0.7, as did Ge₂Sb₂Te₅, the best-measured film, while one laboratory's films and two Te-rich glasses mostly read high. It followed the changes among bulk Ge–Ga–Se glasses, but among like tellurides it did worse than assuming none. Other temperatures are unchecked, and many such glasses soften or crystallise below 600 K.", "at_300_k_w_per_m_k": 0.182, "along_x_y_and_z_at_300_k_w_per_m_k": [0.199, 0.164, 0.183], "by_temperature_w_per_m_k": {"100 K": 0.165, "150 K": 0.175, "200 K": 0.179, "250 K": 0.181, "300 K": 0.182, "400 K": 0.183, "500 K": 0.184, "600 K": 0.184}}, "run_times": ["r²SCAN+rVV10 relaxation, perturbation theory and Allen–Feldman sums in our DFT code (102 atoms): 4,217 s on 16 vCPUs (AMD EPYC)."]}